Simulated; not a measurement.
{"title": "A matched pair for the selective deposition of HfO₂: HfCl₄, with hexyne as the inhibitor, on Pt(111) and on SiO₂", "precursor": "HfCl₄ [hafnium tetrachloride]", "inhibitor": "hexyne [3-hexyne]", "co-reactant": "H₂O [water]", "series": ["Selective deposition: HfCl₄ [hafnium tetrachloride], after hexyne [3-hexyne], on two surfaces. The first is each member in turn, and the second is amorphous SiO₂ with 4.1 OH per nm²", "Selective deposition: HfCl₄ [hafnium tetrachloride], after each inhibitor, on two surfaces. The first is bare Pt(111), and the second is amorphous SiO₂ with 4.1 OH per nm²"], "method": "Plane-wave PAW DFT, on periodic slabs. Learned potentials quenched any glass and proposed the poses and paths, and r²SCAN+rVV10 refined the lowest, so it gives the structures, bond lengths and charges. The other functionals' energies are single points on those structures, with hybrids only where the slab has a gap. A lower pose or path may exist, and only a few sorts of first reaction were searched. On a layer those were up to three sorts at what is left of the surface, and one attack on the inhibitor.", "known_errors": "Such calculations failed our test of whether they predict a measured selectivity. A kinetic rule, which we fixed beforehand, turned their energies into a call of growth on one surface, on the other, or with no selectivity. It was right for 22 of 50 published cases (44%), where always saying “no selectivity” is right for 25. Of the 25 selective cases it got 6 and had 3 backwards, and it called 9 of the other 25 selective. Where all the functionals agreed it was right for 19 of 38. On 24 further cases it got 11, as does that same guess. This tests the slabs, the energies and that rule together, and says nothing of any one energy's accuracy. The simpler comparisons of rates that are given here weren't tested themselves, and neither they nor the methods' agreement should be read as a forecast of whether or where a film grows. Each surface is one small, ideal patch, which is taken to stay as it is. A rate is that of the most reactive site that was found, however scarce, so a face with few such sites can seem as reactive as one with many. Steps, grain boundaries, dirt, later reactions, the precursor's decomposition in the gas and the growth of nuclei are left out, so a ratio of first steps' rates isn't a film's selectivity. This method's transition states missed our check against measurements: r²SCAN+rVV10 put 18 of 19, mostly of small molecules on silicon and metals, lower against the gas than experiments do, and was off by 0.38 eV on average (76% of their mean size, or 3.7 decades in a rate at 250 °C), and rev-vdW-DF2 by 0.30 eV (59%). A second check judged r²SCAN+rVV10's mean errors by pass marks that we fixed beforehand. Its measurements are mostly of small molecules, and its desorptions mostly of weakly bound ones, near 200 K. The 55 free-energy barriers to desorption from metals were 22% off, mostly too high, which passes, but is no better than guessing one value for all (rev-vdW-DF2 was 30% off, mostly too low, and misses). Without Au and Ag r²SCAN+rVV10's error is 32%, which would miss. The 31 on bare oxides and graphite were 18% off, which passes (rev-vdW-DF2 was 29% off, and misses). The 20 prefactors of desorption were 1.5 decades off, mostly too high, which only just passes, but is no better than guessing one value for all. The 16 free-energy barriers to a first reaction on metals were 26% off, mostly too low, which misses (rev-vdW-DF2 was 26% off, mostly too low, and misses). The 14 free-energy barriers to a layer's decomposition on metals were 51% off, mostly too high, which misses, and is no better than guessing one value for all (rev-vdW-DF2 was 50% off, and misses). The worst was four times too high, in a perfect layer that left its fragments no free site, and 3 more layers gave no value. The 10 chances that a precursor reacts at a collision were 4.2 decades off, too high in 8, which misses, and is no better than guessing one value for all (rev-vdW-DF2 was 4.0 decades off, too high in 8, and misses). About half of those references are our estimates from the dose that saturates a face, whereas the calculation is for its best site. The 12 chances that H₂ or CH₄ reacts at a collision with a metal were 1.6 decades off, too high in 12, which passes (rev-vdW-DF2 was 1.0 decades off, too high in 10, and passes). The 43 full layers' densities were 27% off, which misses. On metals the outcome was right for 42 of 43 molecules that react on heating, and 18 of 27 that leave whole, which misses. Another 5 of its slowest cases hadn't ended. No rate was checked for a precursor of Mo, Ru or Hf, on a native oxide, or for any precursor on a layer. The SiO₂ slab isn't in its lowest form. The values here count from the slab as it was prepared, unless they say otherwise.", "definitions": "Energies are electronic ones, in eV, with no zero-point term. A binding energy, a top and a reaction energy count from the surface and the molecule apart, and are negative where they lie lower. A reaction's top is its highest saddle, or what stands in for one, and its products may lie higher still. Its barrier is that top above the whole molecule's bound state, as it's given. No barrier was searched between that state and the gas or a path's start, so the desorption barrier is taken as the binding's size. A reaction's values are those of the site where its path was followed, and its product may lie lower at another. A table of the fastest reaction's rates takes each method's own fastest at each temperature. But on a layer each reaction's way in from the gas was followed too, and gives the top where it's the harder step. A layer's loss counts from the intact layer, with any co-reactant apart. It's that of one of the better-held molecules, so a weaker one may go sooner, and the last ones later. A method that has no value for it is given r²SCAN+rVV10's in the fates. Those and the uptakes are a freshly dosed layer's, before any co-reactant. A star marks what is bound to the surface, and ·H a molecule or ligand that has taken up a hydrogen.", "rates": {"about": "Rates are by transition-state theory, from each named method's energies on r²SCAN+rVV10's structures, with a value for each temperature. The spread is the range of the methods' logarithms. rev-vdW-DF2 and optB88-vdW are close kin, so their agreement shows little. Gases are ideal, with their translation, rigid rotation, symmetry number and spin. Calculated vibrations are r²SCAN+rVV10's harmonic ones, of the whole molecule and of the surface's light atoms that it engages. A small imaginary one counts as real, and any under 50 cm⁻¹ is raised to that. Vibrations from the clean face are r²SCAN+rVV10's harmonic ones for the same sort of state without the inhibitor, so they leave out any entropy that crowding takes. Estimated vibrations come from a rule of ours, which turns a gas's rigid motions into soft vibrations and is fitted to calculated ones, so their prefactors are only typical ones. On 919 calculated states, most of them outside that fit, it misses the free energy's thermal part by 12% on average (about 13-fold in a rate at 280 °C), and by far more with bulky ligands, so it's shifted to match a like calculated state where there is one. Every site is taken to cover 0.2 nm², to match the calculated one, to ignore its neighbours and to trap each molecule that strikes it while it's empty. Desorption follows from that by detailed balance. “At once” marks a constant over kT/h, about 10¹³ s⁻¹, where this theory fails and no spread is given. A reaction's rate is how fast an unreacted site is converted for good, if that were its only reaction. A product can fall back until its by-product leaves, or until a further step uses it up, which is assumed to take a second. Only the time that a site spends unreacted is counted, so a rate can exceed that step's. A layer's group that leaves as a molecule counts as lost only once it's in the gas. An H atom that splits off an arriving molecule on a metal is assumed not to return. The rate includes the wait for a molecule, so it can't exceed the collisions, and methods that all reach that limit may still differ on the barrier. Tunnelling, other conformers and a weakly bound molecule's free gliding are left out, so the spread isn't the whole error. These are single steps on an ideal face, and not rates of growth.", "celsius": [150, 250, 350], "pressures_Pa": {"precursor": 10, "inhibitor": 100, "co-reactant": 100}}, "surfaces": {"Pt(111)": {"is": "bare Pt(111)", "work_function_eV": {"r²SCAN+rVV10": 5.82}}, "SiO₂": {"is": "amorphous SiO₂ with 4.1 OH per nm²", "note": "This is one patch of 1.5 nm² of one glass, whose sites differ from each other and from other patches'. It has strained small rings, and hollows about 5 Å deep.", "slab's_band_edges_from_the_vacuum_eV": {"r²SCAN+rVV10": {"highest_filled": -8.15, "lowest_empty": -1.93}, "HSE06-D3(BJ)": {"highest_filled": -9.09, "lowest_empty": -1.75}}}}, "precursor_on_the_clean_surfaces": {"Pt(111)": {"cell": "1.07 nm², 64 atoms before the gas, 3×3 k-points and 570 eV", "doubts": ["Some of these results are doubtful; see the notes after them."], "whole_molecule": {"shortest_distances_Å": {"its Hf to the face's Pt": 2.53, "its Cl to the face's Pt": 2.42}, "its_most_stretched_bond": "Hf–Cl, by 9%", "bader_charge_of_the_bound_molecule_e": 0.16, "binding_energy_eV": {"r²SCAN+rVV10": -2.01, "rev-vdW-DF2": -1.49, "optB88-vdW": -1.52, "spread": "0.52 eV (26%)"}, "vibrations": "calculated", "desorption": {"log10_prefactor_per_second_at_250_C": 17.1, "log10_rate_constant_per_second": {"r²SCAN+rVV10": [-5.6, -1.2, 1.7], "rev-vdW-DF2": [0.6, 3.7, 5.9], "optB88-vdW": [0.3, 3.5, 5.7], "spread": [6.2, 4.9, 4.2]}}}, "fastest_reaction_by_r²SCAN+rVV10_at_250_C": {"equation": "HfCl₄ → HfCl₃* + Cl*", "doubts": ["Some of these results are doubtful; see the notes after them."], "sort": "scission of its Hf–Cl bond", "lengths_at_its_top_Å": {"Hf–Cl, parting": 3.19}, "bader_charge_of_the_gas's_atoms_at_its_end_e": 0.2, "barrier_eV": {"r²SCAN+rVV10": 0.32, "rev-vdW-DF2": 0.29, "optB88-vdW": 0.29, "spread": "0.03 eV (9%)"}, "top_eV": {"r²SCAN+rVV10": -1.68, "rev-vdW-DF2": -1.2, "optB88-vdW": -1.23, "spread": "0.48 eV (29%)"}, "reaction_energy_eV": {"r²SCAN+rVV10": -1.99, "rev-vdW-DF2": -1.45, "optB88-vdW": -1.47, "spread": "0.54 eV (27%)"}, "vibrations": "calculated", "log10_prefactor_per_second_at_250_C": 13.0, "notes_on_the_results": {"doubts": ["By r²SCAN+rVV10 at 250 °C its product mostly falls back, so its rate rests on the assumed further step, and would be higher if that is quicker, as when its parts move apart on the metal or one of them desorbs."]}}, "log10_rate_of_the_fastest_reaction_per_site_per_second": {"r²SCAN+rVV10": [0.8, 0.8, 0.8], "rev-vdW-DF2": [0.4, 0.4, -1.2], "optB88-vdW": [0.3, 0.4, -1.1], "spread": [0.5, 0.4, 2.0]}, "notes_on_the_results": {"doubts": ["The program warned of the electronic state or energy of the bound molecule (unconfirmed nonmagnetic state)."]}}, "SiO₂": {"cell": "1.45 nm², 101 atoms before the gas, 1×1 k-points and 540 eV", "whole_molecule": {"shortest_distances_Å": {"its Hf to the face's O": 2.32, "its Cl to the face's H": 2.36}, "its_most_stretched_bond": "Hf–Cl, by 6%", "bader_charge_of_the_bound_molecule_e": -0.04, "binding_energy_eV": {"r²SCAN+rVV10": -1.32, "rev-vdW-DF2": -1.03, "optB88-vdW": -1.28, "HSE06-D3(BJ)": -1.36, "ωB97M-V": -1.44, "spread": "0.41 eV (31%)"}, "vibrations": "calculated", "desorption": {"log10_prefactor_per_second_at_250_C": 17.4, "log10_rate_constant_per_second": {"r²SCAN+rVV10": [3.0, 5.7, 7.6], "rev-vdW-DF2": [6.4, 8.5, 9.9], "optB88-vdW": [3.5, 6.2, 8.0], "HSE06-D3(BJ)": [2.5, 5.4, 7.3], "ωB97M-V": [1.6, 4.6, 6.7], "spread": [4.8, 3.9, 3.2]}}}, "fastest_reaction_by_r²SCAN+rVV10_at_250_C": {"equation": "O–H* + HfCl₄ → O–HfCl₃* + HCl", "sort": "exchange of its Cl with the face's O–H", "lengths_at_its_top_Å": {"O–H, parting": 1.39, "H–Cl, forming": 1.43, "Hf–O, forming": 2.1}, "barrier_eV": {"r²SCAN+rVV10": 0.59, "rev-vdW-DF2": 0.57, "optB88-vdW": 0.59, "HSE06-D3(BJ)": 0.63, "ωB97M-V": 0.72, "spread": "0.15 eV (25%)"}, "top_eV": {"r²SCAN+rVV10": -0.73, "rev-vdW-DF2": -0.47, "optB88-vdW": -0.69, "HSE06-D3(BJ)": -0.73, "ωB97M-V": -0.72, "spread": "0.26 eV (36%)"}, "reaction_energy_with_the_by_product_in_the_gas_eV": {"r²SCAN+rVV10": -0.56, "rev-vdW-DF2": -0.43, "optB88-vdW": -0.59, "HSE06-D3(BJ)": -0.66, "ωB97M-V": -0.67, "spread": "0.24 eV (43%)"}, "desorption_barrier_of_the_by_product_eV": {"r²SCAN+rVV10": 0.5, "rev-vdW-DF2": 0.4, "optB88-vdW": 0.49, "HSE06-D3(BJ)": 0.43, "ωB97M-V": 0.49, "spread": "0.10 eV (20%)"}, "vibrations": "calculated", "log10_prefactor_per_second_at_250_C": 12.5}, "log10_rate_of_the_fastest_reaction_per_site_per_second": {"r²SCAN+rVV10": [4.2, 4.1, 4.0], "rev-vdW-DF2": [4.1, 3.7, 3.1], "optB88-vdW": [4.2, 4.1, 4.0], "HSE06-D3(BJ)": [4.2, 4.1, 4.0], "ωB97M-V": [4.1, 4.1, 4.0], "spread": [0.1, 0.4, 0.9]}}}, "inhibitor_on_the_clean_surfaces": {"Pt(111)": {"cell": "1.07 nm², 64 atoms before the gas, 3×3 k-points and 570 eV", "doubts": ["Some of these results are doubtful; see the notes after them."], "whole_molecule": {"shortest_distances_Å": {"its C to the face's Pt": 2.01}, "its_most_stretched_bond": "C–C, by 16%", "bader_charge_of_the_bound_molecule_e": 0.02, "binding_energy_eV": {"r²SCAN+rVV10": -3.26, "rev-vdW-DF2": -2.85, "optB88-vdW": -2.79, "spread": "0.47 eV (14%)"}, "vibrations": "calculated", "desorption": {"log10_prefactor_per_second_at_250_C": 18.9, "log10_rate_constant_per_second": {"r²SCAN+rVV10": [-19.3, -12.0, -7.1], "rev-vdW-DF2": [-14.4, -8.0, -3.7], "optB88-vdW": [-13.7, -7.5, -3.3], "spread": [5.6, 4.5, 3.8]}}}, "fastest_reaction_by_r²SCAN+rVV10_at_250_C": {"equation": "hexyne → C₆H₉* + H*, by C–H scission", "doubts": ["Some of these results are doubtful; see the notes after them."], "sort": "scission of one of its C–H bonds", "lengths_at_its_top_Å": {"C–H, parting": 1.53}, "bader_charge_of_the_gas's_atoms_at_its_end_e": -0.08, "barrier_eV": {"r²SCAN+rVV10": 0.84, "rev-vdW-DF2": 0.89, "optB88-vdW": 1.02, "spread": "0.18 eV (21%)"}, "top_eV": {"r²SCAN+rVV10": -2.42, "rev-vdW-DF2": -1.95, "optB88-vdW": -1.77, "spread": "0.65 eV (27%)"}, "reaction_energy_eV": {"r²SCAN+rVV10": -3.31, "rev-vdW-DF2": -2.77, "optB88-vdW": -2.6, "spread": "0.71 eV (21%)"}, "vibrations": "calculated", "log10_prefactor_per_second_at_250_C": 12.7, "notes_on_the_results": {"doubts": ["By r²SCAN+rVV10 at 250 °C its H could return within a second, so its rate holds only if that H is carried off.", "Its reaction energy is that of a lower form of the product, to which no way was calculated."]}}, "log10_rate_of_the_fastest_reaction_per_site_per_second": {"r²SCAN+rVV10": [4.2, 5.3, 5.4], "rev-vdW-DF2": [3.6, 5.1, 5.3], "optB88-vdW": [2.1, 4.1, 5.1], "spread": [2.1, 1.2, 0.3]}, "notes_on_the_results": {"doubts": ["The program warned of the electronic state or energy of the bound molecule (unconfirmed nonmagnetic state)."]}}}, "inhibitor_layers": {"Pt(111)": {"form": "a layer of C₆H₉ from hexyne, held by C–Pt bonds (hexyne → C₆H₉* + ½ H₂)", "molecules_in_the_cell": 5, "molecules_per_nm2": 3.0, "height_Å": 4.7, "bonds_to_the_face": {"C–Pt": {"for_each_molecule": 5.0, "mean_Å": 2.1}}, "share_of_the_face_hidden_from_above": 0.93, "widest_opening_from_above_Å": 1.5, "widest_opening_with_one_missing_Å": 3.7, "energy_of_adding_the_first_eV": {"r²SCAN+rVV10": -2.93, "rev-vdW-DF2": -2.52, "optB88-vdW": -2.41, "spread": "0.52 eV (18%)"}, "loss_by_H₂O": {"equation": "C₆H₉* + H₂O → hexyne + OH*", "doubts": ["Some of these results are doubtful; see the notes after them."], "top_eV": {"r²SCAN+rVV10": 1.43, "rev-vdW-DF2": 1.53, "optB88-vdW": 1.56, "spread": "0.13 eV (9%)"}, "note": "In r²SCAN+rVV10 its top is crossed far faster than this, and the rate is set by the escape of what leaves.", "reaction_energy_with_the_by_product_adsorbed_eV": {"r²SCAN+rVV10": 0.46, "rev-vdW-DF2": 0.54, "optB88-vdW": 0.43, "spread": "0.11 eV (24%)"}, "reaction_energy_with_the_by_product_in_the_gas_eV": {"r²SCAN+rVV10": 2.62, "rev-vdW-DF2": 2.28, "optB88-vdW": 2.14, "spread": "0.48 eV (18%)"}, "vibrations": "calculated", "log10_rate_per_molecule_per_second": {"r²SCAN+rVV10": [-20.6, -14.6, -10.6], "rev-vdW-DF2": [-16.6, -12.3, -10.0], "optB88-vdW": [-16.1, -12.6, -10.3], "spread": [4.5, 2.3, 0.6]}, "notes_on_the_results": {"doubts": ["The layer is crowded, in that its weakest molecule gains 1.6 eV less than a lone one in r²SCAN+rVV10. Any one molecule's loss can relieve that, so a fast loss may only thin the layer."]}}}, "SiO₂": {"form": "a layer of C₆H₁₁ from hexyne, held by C–O bonds, in place of some of the face's H (hexyne + H* → C₆H₁₁*)", "doubts": ["Some of these results are doubtful; see the notes after them."], "molecules_in_the_cell": 5, "molecules_per_nm2": 3.4, "height_Å": 4.4, "bonds_to_the_face": {"C–O": {"for_each_molecule": 1.0, "mean_Å": 1.39}}, "share_of_the_face_hidden_from_above": 0.94, "widest_opening_from_above_Å": 1.2, "widest_opening_with_one_missing_Å": 4.1, "face's_protons_left_in_the_cell": {"O–H": 1}, "energy_of_adding_the_first_eV": {"r²SCAN+rVV10": -1.68, "rev-vdW-DF2": -1.61, "optB88-vdW": -1.79, "HSE06-D3(BJ)": -1.78, "ωB97M-V": -1.64, "spread": "0.18 eV (11%)"}, "notes_on_the_results": {"doubts": ["By r²SCAN+rVV10 this form wouldn't be taken up in 100 s at 100 Pa and then stay for a second, between 100 and 300 °C, so the layer may not form.", "The layer with a hole lies 0.3 eV above the best packing of as many molecules, and one of its face's atoms is 1.6 Å from its place on the clean face. So the hole may be more reactive than a site that was never filled."]}}}, "precursor_on_a_full_layer": {"Pt(111)": {"cell": "1.67 nm², with 175 atoms in the slab and its layer, 2×2 k-points and a cutoff of 570 eV", "whole_molecule": {"shortest_distances_Å": {"its Hf to an inhibitor's H": 3.28}, "height_of_its_Hf_above_the_undisturbed_layer's_highest_heavy_atom_Å": 2.1, "bader_charge_of_the_bound_molecule_e": 0.0, "binding_energy_eV": {"r²SCAN+rVV10": -0.52, "rev-vdW-DF2": -0.44, "optB88-vdW": -0.63, "spread": "0.19 eV (37%)"}, "vibrations": "estimated", "desorption": {"log10_prefactor_per_second_at_250_C": 16.5, "log10_rate_constant_per_second": {"r²SCAN+rVV10": [11.6, 12.6, "at once"], "rev-vdW-DF2": [12.6, "at once", "at once"], "optB88-vdW": [10.3, 11.5, 12.3], "spread": [2.3, null, null]}}}, "reactions": "No attack on the inhibitor was searched, since none of the usual sorts suits it and this precursor. The products of scission of its Hf–Cl bond didn't keep their bonds as DFT relaxed them."}, "SiO₂": "It wasn't calculated, since this layer isn't shown to stay at any of these temperatures, by any of the methods."}, "precursor_on_a_layer_with_one_molecule_missing": {"Pt(111)": {"cell": "1.67 nm², with 160 atoms in the slab and its layer, 2×2 k-points and a cutoff of 570 eV", "not_searched": ["No further reaction was searched, since in the learned potential the precursor reacts freely with the face itself."], "whole_molecule": {"shortest_distances_Å": {"its Cl to the face's Pt": 2.45, "its Hf to the face's Pt": 2.67}, "height_of_its_Hf_above_the_undisturbed_layer's_highest_heavy_atom_Å": -1.6, "bader_charge_of_the_bound_molecule_e": -0.08, "binding_energy_eV": {"r²SCAN+rVV10": -1.52, "rev-vdW-DF2": -1.09, "optB88-vdW": -1.21, "spread": "0.43 eV (28%)"}, "vibrations": "estimated", "desorption": {"log10_prefactor_per_second_at_250_C": 17.2, "log10_rate_constant_per_second": {"r²SCAN+rVV10": [-0.1, 3.2, 5.4], "rev-vdW-DF2": [4.9, 7.3, 8.9], "optB88-vdW": [3.5, 6.1, 7.9], "spread": [5.0, 4.1, 3.5]}}}, "fastest_reaction_by_r²SCAN+rVV10_at_250_C": {"equation": "HfCl₄ → HfCl₃* + Cl*", "doubts": ["Some of these results are doubtful; see the notes after them."], "sort": "scission of its Hf–Cl bond", "lengths_at_its_top_Å": {"Hf–Cl, parting": 3.59}, "barrier_eV": {"r²SCAN+rVV10": 0.47, "rev-vdW-DF2": 0.44, "optB88-vdW": 0.41, "spread": "0.06 eV (13%)"}, "top_eV": {"r²SCAN+rVV10": -1.04, "rev-vdW-DF2": -0.65, "optB88-vdW": -0.8, "spread": "0.39 eV (38%)"}, "reaction_energy_eV": {"r²SCAN+rVV10": -1.14, "rev-vdW-DF2": -0.72, "optB88-vdW": -0.84, "spread": "0.42 eV (37%)"}, "vibrations": "from the clean face and estimated", "log10_prefactor_per_second_at_250_C": 13.1, "notes_on_the_results": {"doubts": ["By r²SCAN+rVV10 at 250 °C its product mostly falls back, so its rate rests on the assumed further step, and would be higher if that is quicker, as when its parts move apart on the metal or one of them desorbs."]}}, "log10_rate_of_the_fastest_reaction_per_site_per_second": {"r²SCAN+rVV10": [-4.0, -3.1, -3.8], "rev-vdW-DF2": [-4.7, -6.1, -7.1], "optB88-vdW": [-4.0, -5.0, -6.2], "spread": [0.7, 3.0, 3.3]}}, "SiO₂": "It wasn't calculated, since this layer isn't shown to stay at any of these temperatures, by any of the methods."}, "comparison": {"about": "These are calculated steps on ideal slabs, and no forecast of whether or where a film grows, even where the methods agree. A rule that we built on such steps called 22 of 50 published cases of selective deposition rightly (44%), where always saying “no selectivity” gets 25. What follows comes from the same states as the rates above. The precursor's uptake is how often an empty site gains it for at least a second. Where the bound molecule stays that long, every collision is assumed to count, less any that a calculated saddle before that state turns back. Otherwise it's the collisions times the chance of its likeliest reaction that leaves its central atom there. It has a range where a product can fall back or carry that atom off, or where the whole molecule, if it ignored its neighbours, would fill most sites but leaves within a second, as the further step that uses that state up takes a second or no time. Where r²SCAN+rVV10 has a by-product leave within that second, its calculated exit is the further step, and gives no range. By our own criterion the inhibitor stays where a lone molecule takes the layer's form within 100 s at 100 Pa, and then can't return to the gas within a second. A form that loses an H to a metal, or an acidic one to a bare metallic nitride's N or a metal's adsorbed O (whose hop to the metal is assumed), stays instead unless it's over 0.2 eV uphill in free energy, with that H adsorbed or gone as H₂ at 0.1 Pa, and always where we lack the H's energy. The layer is then taken to be complete, unless heat removes one of its molecules, or takes one over the top of a scission on a metal (other than a β hydrogen's), within a second, which may only thin it, and the precursor then has no rate. Nor has it where a form that wouldn't last crosses such a top, or loses one of two fragments other than H, sooner than it returns to the gas. Otherwise, where no form stays the surface is taken to be clean, though a few molecules may still break there, and where only another form does, whose layer wasn't calculated, the precursor has no rate. A layer is full by our own cut-off on what a further molecule gains, and a missing molecule's site is as it was before the inhibitor came. Further bonds, cross-links and reactions of a molecule's leftover ligands are left out, and only a few sorts of loss were searched. A form that has given off a by-product is assumed not to return, though on a hydroxylated oxide it might, by taking a neighbouring OH's proton.", "the_inhibitor's_fate": {"Pt(111)": {"note": "These leave out its decomposition, which has no calculated rate.", "r²SCAN+rVV10": ["stays unless it decomposes", "stays unless it decomposes", "stays unless it decomposes"], "rev-vdW-DF2": ["stays unless it decomposes", "stays unless it decomposes", "stays unless it decomposes"], "optB88-vdW": ["stays unless it decomposes", "stays unless it decomposes", "stays unless it decomposes"]}, "SiO₂": {"r²SCAN+rVV10": ["reacts too slowly to stay", "reacts too slowly to stay", "reacts too slowly to stay"], "rev-vdW-DF2": ["reacts too slowly to stay", "reacts too slowly to stay", "reacts too slowly to stay"], "optB88-vdW": ["reacts too slowly to stay", "reacts too slowly to stay", "reacts too slowly to stay"], "HSE06-D3(BJ)": ["reacts too slowly to stay", "reacts too slowly to stay", "reacts too slowly to stay"], "ωB97M-V": ["reacts too slowly to stay", "reacts too slowly to stay", "reacts too slowly to stay"]}}, "log10_of_the_precursor's_uptake_on_Pt(111)_over_that_on_SiO₂": {"without the inhibitor": {"r²SCAN+rVV10": [0.0, 0.0, -0.9], "rev-vdW-DF2": [-0.3, "-2.8 to 0.4", "-4.3 to 1.0"], "optB88-vdW": [-0.3, "-3.1 to 0.0", "-5.1 to 0.1"], "spread": [0.3, 3.1, 4.2]}}, "at_250_C": {"the inhibitor": "By r²SCAN+rVV10, on Pt(111) the inhibitor stays unless it decomposes, and on SiO₂ it reacts too slowly to stay. On Pt(111) no rate is given for the layer's loss by heat.", "without the inhibitor": "By r²SCAN+rVV10, on Pt(111) the precursor binds by 2.0 eV and stays, and is assumed to be taken up at every collision, which is an upper limit, as any barrier on its way in is left out. On SiO₂ the precursor is taken up by reacting (O–H* + HfCl₄ → O–HfCl₃* + HCl), at about 10^4 s⁻¹. Its calculated uptake is within tenfold on the two by r²SCAN+rVV10, but left undecided between the two by rev-vdW-DF2 and optB88-vdW. It's over 1 s⁻¹ on both by all 3 methods."}}, "run_times": {"about": "Measured hours of all the calculations that this pair draws on, most of which other records share. A card is a GPU.", "programs": ["dft", "dft", "PET-MAD-S 1.6.0", "dft-python", "simple-dftd3 1.7"], "r²SCAN+rVV10": {"core_hours": 1702.74}, "rev-vdW-DF2": {"core_hours": 182.7}, "optB88-vdW": {"core_hours": 183.83}, "HSE06-D3(BJ)": {"core_hours": 0.28, "card_hours": 0.11}, "ωB97M-V": {"core_hours": 0.9, "card_hours": 0.21}, "searches, and other runs": {"core_hours": 409.17, "card_hours": 0.17}}}